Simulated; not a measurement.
{"formula": "Cs3TlMo2O8", "space_group": "P-3m1", "property": "refractive index and optical absorption", "method": {"name": "r²SCAN by independent particles, moved to HSE06's gap, without excitons, local fields, phonons or spin–orbit coupling", "program": "dft", "known_error": "In our tests on 54 crystals with direct gaps over 1.2 eV, it missed the refractive index measured below the gap by 3% on average, while Abbe numbers were about a quarter too high, and absorption near the edge was often only half the measured."}, "notes": ["The onsets share the error of HSE06's gap. In our tests on 35 oxides of early transition metals to which it gave over 4 eV, HSE06's gap was always wider than the measured one, mostly an edge of absorption, by 1.0 eV on average.", "Coordinates of k are in the reciprocal axes of the conventional cell.", "The remaining notes are on the crystal's structure and ground state.", "In a wide-gap oxide of Ti, V, Nb, Ta, Mo or W, the gap in r²SCAN is typically 0 to 15% below the measured edge of absorption, by our tests.", "With spin–orbit coupling a gap in r²SCAN is usually too narrow, so it needn't be nearer the real one than the gap without."], "caution": "Some of these results are doubtful; see the notes after them.", "values": {"refractive_index_at_long_wavelengths": 1.86, "electronic_permittivity": 3.46, "refractive_index_at_589_nm": 1.9, "refractive_index_at_589_nm_by_polarisation": {"across c": 1.9, "along c": 1.91}, "birefringence_at_long_wavelengths": 0.013, "birefringence_at_589_nm": 0.01, "abbe_number": 28, "onset_of_direct_absorption_at_1_per_μm_eV": 5.14, "onset_above_band_gap_eV": 0.06, "onset_of_direct_absorption_at_10_per_μm_eV": 5.14, "direct_absorption_at_589_nm_per_μm": 0, "efficiency_of_an_ideal_solar_cell_0.5_μm_thick_by_direct_absorption_percent": 0.0}, "structure": {"cell": {"a": 6.525, "c": 8.471}, "sites": [["Cs", "1a", 0, 0, 0], ["Cs", "2d", "1/3", "2/3", 0.337], ["Tl", "1b", 0, 0, 0.5], ["Mo", "2d", "1/3", "2/3", 0.7901], ["O", "2d", "1/3", "2/3", 0.997], ["O", "6i", 0.1862, 0.8138, 0.716]], "relaxed_in": "r²SCAN", "starting_structure": "a calculated one from the Alexandria database"}, "ground_state": {"method": "r²SCAN", "program": "dft", "energy_above_hull_meV_per_atom": 3, "magnetic_order": "none"}, "notes_on_the_results": {"notes": ["Every transition is moved up by 0.78 eV, which makes the least direct gap 5.14 eV, as in HSE06. The band gap in HSE06 is 5.08 eV, and without phonons nothing is absorbed between the two.", "The transition across r²SCAN's least direct gap, at a point near k = (0.36, 0.28, 0.5), is allowed: its Kane energy 2|p|²/m is 2.43 eV, as a mean over polarisations (3.6 across c and 0.00 along c). That is summed over the 2 transitions within about 0.03 eV of the lowest.", "The polarisations' onsets lie close together: their spread, from where one reaches 1 per μm to where all do, is 0.02 eV.", "Up to 12 eV, the mean ε₂, smoothed by 0.1 eV, has peaks of 2.7 at 5.3 eV, 6.5 at 6.2 eV, 4.6 at 8.5 eV and 2.8 at 10.9 eV.", "Spin–orbit coupling, which is left out, narrows the least direct gap by 0.26 eV, and may move the onsets by as much."]}, "run_times": {"this_property": ["HSE06 single point with band energies (14 atoms, 18 k-points, bands at 4 k-points): 22 s on 16 vCPUs (Intel Xeon).", "r²SCAN single point with independent-particle optics (14 atoms, 72 k-points, 127 bands, k·p interpolation between the k-points): 57 s on 4 vCPUs (Intel Xeon).", "r²SCAN single point with independent-particle optics (14 atoms, 72 k-points, 1 k-point for the optics, 41 empty bands): 20 s on 4 vCPUs (Intel Xeon).", "Together these used 11 vCPU-minutes."]}}